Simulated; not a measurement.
{"formula": "Y6Si2SeS3", "space_group": "C2/m", "property": "orbital make-up of the electronic states", "method": {"name": "r²SCAN, with Löwdin's projections of the states", "program": "our DFT code", "known_error": "In our tests on 61 crystals, our DFT code and VASP agreed within 0.05 eV on a centre and 1 point on a share nine times in ten, but another choice of orbitals often changes a share by 10 to 60% of itself, and typically moves a centre by 0.1 eV, or by 0.3 for an early metal's d and 0.7 for a metal's p."}, "notes": ["Our DFT code projects the states on free atoms' orbitals, made orthogonal by Löwdin's method, and our own script averages over energy, so counts and shares are approximate.", "A shell's centre is the mean energy of the middle 80% of its filled states, over all its element's atoms, and its marks are the means around their 10% and 90% points. Its count includes its share of the bonds, so a formally empty shell has one too.", "Energies are from the Fermi level, and states are counted down to −17 eV. A shell may have gaps between its marks, so its centre is a mean and needn't be a level. Weight in a distant band can pull a mark far out, and the centre too.", "Densities of states are of both spins, and are converged to about 5%, except beside narrow peaks and in dips. Those at the Fermi level are averaged over about 0.1 eV, so beside a steep edge they take in its tail.", "The rest of the states lies in shells that aren't named, such as most elements' outer s, or in no orbital, as between the atoms. Most metals' empty p shells aren't projected on, so their neighbours' counts and shares take in part of that weight.", "The d shell of Y is wide enough to take in part of the neighbours' states, so its weight in the filled states and at the Fermi level can be too high.", "These states are calculated without spin–orbit coupling, which would split Se 4p."], "structure": {"cell": {"a": 17.52, "b": 4.025, "c": 8.07, "beta": 102.86}, "sites": [["Y", "4i", 0.1674, 0, 0.582], ["Y", "4i", 0.1699, 0, 0.0929], ["Y", "4i", 0.496, 0, 0.738], ["Si", "4i", 0.3337, 0, 0.667], ["Se", "2a", 0, 0, 0], ["S", "2c", 0, 0, 0.5], ["S", "4i", 0.3362, 0, 0.1637]], "relaxed_in": "r²SCAN", "starting_structure": "a calculated one from the Alexandria database"}, "values": {"filled_shells": {"Y 4d": {"electrons_per_atom": 2.0, "centre_eV": null, "lower_mark_eV": null, "upper_mark_eV": -0.6}, "Si 3p": {"electrons_per_atom": 3.2, "centre_eV": -1.86, "lower_mark_eV": -3.1, "upper_mark_eV": -1.1}, "Se 4p": {"electrons_per_atom": 4.6, "centre_eV": -4.76, "lower_mark_eV": -5.9, "upper_mark_eV": -3.9}, "S 3p": {"electrons_per_atom": 4.7, "centre_eV": -4.98, "lower_mark_eV": -5.9, "upper_mark_eV": -4.0}}, "states_at_the_fermi_level_per_eV_per_atom": 0.27, "mean_states_per_eV_per_atom_in_ranges_from_the_fermi_level": {"−1.5 to 0 eV": 0.3, "−0.3 to 0 eV": 0.25, "0 to 0.3 eV": 0.28, "0 to 1.5 eV": 0.43}, "shares_at_the_fermi_level_percent": {"Y 4d": 80, "Si 3p": 7, "S 3p": 5, "Se 4p": 2, "the rest": 6}, "states_at_the_fermi_level_per_eV_per_atom_of_its_element": {"Y 4d": 0.43, "Si 3p": 0.12, "Se 4p": 0.066, "S 3p": 0.051}}, "ground_state": {"method": "r²SCAN", "program": "our DFT code", "energy_above_hull_meV_per_atom": 29, "magnetic_order": "none"}, "notes_on_the_results": {"notes": ["Part of Y 4d lies far down, among the s bands, which pull its lower mark down to −9.2 eV, and can pull its centre too, which comes out at −3.37 eV, so neither is given as a value.", "Within 1.5 eV of the Fermi level the density of states, per eV and atom and averaged over about 0.1 eV, is highest (0.69) at the upper end of that range. Within 1.5 eV of the Fermi level it is lowest (0.13) at −0.70 eV."]}, "run_times": {"this_property": ["Our DFT code, r²SCAN single point with density of states (12 atoms, 405 k-points, 2,601-point k-mesh for the density of states): 73 s on 16 vCPUs (AMD EPYC)."]}}